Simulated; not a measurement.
{"formula": "Tl4PbPu3O12", "space_group": "Im-3m", "property": "orbital make-up of the electronic states", "method": {"name": "r²SCAN+U (U = 1 eV on Pu), with Löwdin's projections of the states", "program": "dft", "known_error": "We haven't tested it with a U on an f shell, and without a U another choice of orbitals often changes a share by 10 to 60% of itself, and typically moves a centre by 0.1 eV, or by 0.3 for an early metal's d and 0.7 for a metal's p."}, "notes": ["The DFT code projects the states on free atoms' orbitals, made orthogonal by Löwdin's method, and our own script averages over energy, so counts and shares are approximate.", "A shell's centre is the mean energy of the middle 80% of its filled states, over all its element's atoms, and its marks are the means around their 10% and 90% points. Its count includes its share of the bonds, so a formally empty shell has one too.", "What a shell has below the lowest energy that is counted, as in the 2s bands of N, O and F, is left out, so its count can be short.", "Energies are from the valence-band top, and states are counted down to −12 eV, or −17 for Tl 6s and Pb 6s. A shell may have gaps between its marks, so its centre is a mean and needn't be a level. Weight in a distant band can pull a mark far out, and the centre too.", "The U lowers the filled states of the shell that it acts on and raises the empty ones, so these figures depend on its size.", "In reality the 5f states of Pu are much changed by spin–orbit coupling and by correlation, which are left out, so their figures are only a rough guide.", "The shares of the highest filled and the lowest empty state are means over any states that are degenerate with them. Those within 0.3 eV can differ, since a flatter band nearby can outweigh that state.", "The rest of the states lies in shells that aren't named, such as most elements' outer s, or in no orbital, as between the atoms. Most metals' empty p shells aren't projected on, so their neighbours' counts and shares take in part of that weight.", "The d shell of Pu is wide enough to take in part of the neighbours' states, so its weight in the filled states can be too high.", "These states are calculated without spin–orbit coupling, which would split Pb 6p and Tl 6p.", "The remaining notes are on the crystal's structure and ground state.", "With spin–orbit coupling a gap in r²SCAN+U is usually too narrow, so it needn't be nearer the real one than the gap without.", "r²SCAN+U can choose the wrong magnetic order, or give one to a crystal that really has none."], "caution": "The crystal's structure or ground state is in some doubt; see the notes after the results.", "values": {"filled_shells": {"Tl 6s": {"electrons_per_atom": 1.8, "centre_eV": -2.99, "lower_mark_eV": -5.3, "upper_mark_eV": -0.8}, "Tl 6p": {"electrons_per_atom": 0.4, "centre_eV": -3.02, "lower_mark_eV": -5.3, "upper_mark_eV": -1.1}, "Pb 6s": {"electrons_per_atom": 1.7, "centre_eV": -5.84, "lower_mark_eV": -8.4, "upper_mark_eV": -0.9}, "Pb 6p": {"electrons_per_atom": 0.9, "centre_eV": -4.24, "lower_mark_eV": -5.4, "upper_mark_eV": -1.7}, "Pu 6d": {"electrons_per_atom": 1.7, "centre_eV": -3.99, "lower_mark_eV": -5.4, "upper_mark_eV": -2.2}, "Pu 5f": {"electrons_per_atom": 4.7, "centre_eV": -2.03, "lower_mark_eV": -3.5, "upper_mark_eV": -0.5}, "O 2p": {"electrons_per_atom": 4.5, "centre_eV": -2.55, "lower_mark_eV": -4.5, "upper_mark_eV": -0.8}}, "shares_within_0.3_eV_of_the_valence_band_top_percent": {"O 2p": 50, "Pu 5f": 42, "Tl 6s": 2, "Tl 6p": 1, "Pu 6d": 1, "Pb 6s": 1, "the rest": 3}, "shares_within_0.3_eV_of_the_conduction_band_bottom_percent": {"Pu 5f": 79, "O 2p": 16, "Tl 6p": 2, "Pu 6d": 1, "the rest": 3}, "shares_of_the_highest_filled_state_percent": {"O 2p": 54, "Pu 5f": 39, "Tl 6s": 2, "Pb 6s": 1, "Pu 6d": 1, "Tl 6p": 1, "the rest": 3}, "shares_of_the_lowest_empty_state_percent": {"Pu 5f": 82, "O 2p": 14, "Tl 6p": 1, "Pu 6d": 1, "the rest": 3}}, "structure": {"cell": {"a": 8.713}, "sites": [["Tl", "8c", 0.25, 0.25, 0.25], ["Pb", "2a", 0, 0, 0], ["Pu", "6b", 0, 0.5, 0.5], ["O", "12d", 0.25, 0, 0.5], ["O", "12e", 0.2816, 0, 0]], "relaxed_in": "r²SCAN+U (U = 1 eV on Pu)", "starting_structure": "a calculated one from the Alexandria database"}, "ground_state": {"method": "r²SCAN+U", "program": "dft", "energy_above_hull_meV_per_atom": 178, "magnetic_order": "antiferromagnetic"}, "notes_on_the_results": {"notes": ["The remaining notes are on the crystal's structure and ground state.", "The ground state's moments on plutonium are the spins alone, without the orbital moments that spin–orbit coupling brings. The real moments on plutonium, and their order, may be quite different, or they may vanish.", "An order of the f orbitals shifts atoms by up to 0.09 Å, which is averaged out in the structure that is given.", "The electrons with a U may settle in several states, and this is the lowest that a search found in this cell.", "The ground state's band edges weren't searched for again with spin–orbit coupling, so its gap with that may be too wide."]}, "run_times": {"this_property": ["r²SCAN+U single point with density of states (40 atoms, 48 k-points, 320-point k-mesh for the density of states, spin-polarised): 17 min on 16 vCPUs (Intel Xeon)."]}}